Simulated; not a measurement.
{"formula": "MnSn4Te5", "space_group": "I4", "property": "effective masses", "method": {"name": "r²SCAN+rVV10 without spin–orbit coupling or phonons, as the bare bands' conductivity masses, averaged over each edge's carriers at 300 K", "program": "The DFT code and BoltzTraP2 26.3.1", "known_error": "We have no test on magnets, whose masses depend strongly on the functional."}, "notes": ["A carrier's mass is the harmonic mean over directions.", "The distance to the next band is the least at one k-point, among the states within 0.1 eV of the edge.", "The masses are averaged over magnetic domains.", "Spin–orbit coupling on its heavy atoms can change the masses markedly.", "The moments are held in their order, which a real crystal may have lost at 300 K. Another order, even of nearly the same energy, can halve or double a heavy mass.", "The remaining notes are on the crystal's structure and ground state.", "r²SCAN+rVV10 can choose the wrong magnetic order, or give one to a crystal that really has none."], "caution": "Some of these results are doubtful; see the notes after them.", "structure": {"cell": {"a": 9.836, "c": 6.28}, "sites": [["Mn", "2a", 0, 0, 0], ["Sn", "8c", 0.0987, 0.299, 0.5208], ["Te", "2a", 0, 0, 0.5327], ["Te", "8c", 0.0948, 0.2834, 0.0279]], "relaxed_in": "r²SCAN+rVV10", "starting_structure": "a calculated one from the Alexandria database"}, "values": {"electron_mass_mₑ": 0.28, "electron_masses_by_direction_mₑ": {"in the ab plane": 0.2, "along c": 1.0}, "electron_density_of_states_mass_mₑ": 0.41, "effective_density_of_conduction_states_at_300_K_per_cm3": 6.7e+18, "distance_to_the_next_conduction_band_of_its_spin_eV": 0.23, "hole_mass_mₑ": 0.12, "hole_density_of_states_mass_mₑ": 0.8, "effective_density_of_valence_states_at_300_K_per_cm3": 1.8e+19, "distance_to_the_next_valence_band_of_its_spin_eV": 0.24}, "ground_state": {"method": "r²SCAN+rVV10", "program": "dft", "energy_above_hull_meV_per_atom": 30, "magnetic_order": "antiferromagnetic"}, "notes_on_the_results": {"notes": ["The gap of these bands, 0.24 eV, is well under HSE06's, 0.41, so a light band's mass is probably too light.", "The real crystal may be a metal, without these band edges.", "The magnetic cell is twice as large as the crystal's primitive cell. That folds the bands, so the next band can be the same one, brought from another wavevector.", "The remaining notes are on the crystal's structure and ground state.", "The ground state's band edges weren't searched for again with spin–orbit coupling, so its gap with that may be too wide.", "Calculated moments can open a gap as narrow as this crystal's in one that is really a metal, as r²SCAN's do in TaSe₂, though a real gap may also be wider."]}, "run_times": {"this_property": ["r²SCAN+rVV10 single point with band energies, 6 runs (20 atoms, 180 k-points, spin-polarised): from 2.7 min (bands at 2 k-points) to 8.0 min (bands at 284 k-points) on 16 vCPUs (AMD EPYC), summing to 34 min.", "BoltzTraP2, band interpolation and Boltzmann transport (20 atoms, 8 bands, 568 irreducible k-points): 6 s on 4 vCPUs (Intel Xeon).", "Together these used 9.2 vCPU-hours."]}}